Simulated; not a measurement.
{"formula": "Mg30ZnMnO32", "space_group": "P4/mmm", "property": "refractive index and optical absorption", "method": {"name": "r²SCAN+U by independent particles, moved to HSE06's gap, without excitons, local fields, phonons or spin–orbit coupling", "program": "dft", "known_error": "We have no test on magnets, and in our tests on 54 other crystals with direct gaps over 1.2 eV, it missed the refractive index measured below the gap by 3% on average."}, "notes": ["In a magnet one shift for all transitions is crude, and those within an ion's own shell, which colour many such crystals, are missing.", "The onsets share the error of HSE06's gap. We have no test on such salts of divalent manganese, and in our tests on ten ionic halides without moments, to which it gave 4 to 6 eV, HSE06 was 1.1 to 2.6 eV narrower than the measured band gap.", "The remaining notes are on the crystal's structure and ground state.", "In our tests on oxides of divalent Mn or Ni, the gap in r²SCAN with a U was mostly too narrow, by up to 1.8 eV.", "r²SCAN+U can choose the wrong magnetic order, or give one to a crystal that really has none."], "caution": "The crystal's structure or ground state is in some doubt; see the notes after the results.", "values": {"refractive_index_at_long_wavelengths": 1.71, "electronic_permittivity": 2.92, "refractive_index_at_589_nm": 1.73, "birefringence_at_long_wavelengths": 0.0, "birefringence_at_589_nm": 0.0, "abbe_number": 62, "onset_of_direct_absorption_at_1_per_μm_eV": 6.24, "onset_above_band_gap_eV": 1.89, "onset_of_direct_absorption_at_10_per_μm_eV": 6.74, "direct_absorption_at_589_nm_per_μm": 0, "efficiency_of_an_ideal_solar_cell_0.5_μm_thick_by_direct_absorption_percent": 0.0}, "structure": {"cell": {"a": 8.431, "c": 8.433}, "sites": [["Mg", "1a", 0, 0, 0], ["Mg", "1c", 0.5, 0.5, 0], ["Mg", "2e", 0, 0.5, 0.5], ["Mg", "2f", 0, 0.5, 0], ["Mg", "4j", 0.2499, 0.2499, 0], ["Mg", "4k", 0.2489, 0.2489, 0.5], ["Mg", "8s", 0.2498, 0, 0.25], ["Mg", "8t", 0.2489, 0.5, 0.2491], ["Zn", "1b", 0, 0, 0.5], ["Mn", "1d", 0.5, 0.5, 0.5], ["O", "2g", 0, 0, 0.2468], ["O", "2h", 0.5, 0.5, 0.2434], ["O", "4i", 0, 0.5, 0.249], ["O", "4l", 0.2499, 0, 0], ["O", "4m", 0.2519, 0, 0.5], ["O", "4n", 0.2492, 0.5, 0], ["O", "4o", 0.2436, 0.5, 0.5], ["O", "8r", 0.25, 0.25, 0.2504]], "relaxed_in": "r²SCAN+U (U = 1.7 eV on Mn)", "starting_structure": "a calculated one from the Materials Project"}, "ground_state": {"method": "r²SCAN+U", "program": "dft", "energy_above_hull_meV_per_atom": 7, "magnetic_order": "ferromagnetic", "kind_of_order_is_decided_in_this_method": false}, "notes_on_the_results": {"notes": ["Every transition is moved up by 0.84 eV, which makes the least direct gap 4.36 eV, as in HSE06. That is also its band gap, to within 0.02 eV. The calculated cell is nearly 32 copies of a smaller one, whose bands it folds together, so the least direct gap here may be an indirect gap of that smaller cell.", "The transition across r²SCAN+U's least direct gap, at Γ in this cell's folded zone, is forbidden or nearly so: its Kane energy 2|p|²/m is under 0.01 eV. The first transition at that point whose mean Kane energy is 1 eV or more lies 1.89 eV higher.", "Direct absorption that is under 1 per μm, but can still matter in a thick piece, begins at the least direct gap of 4.36 eV.", "The polarisations' onsets lie close together: their spread, from where one reaches 1 per μm to where all do, is 0.01 eV.", "The remaining notes are on the crystal's structure and ground state.", "The magnetic order is undecided, since the lowest states are too close to rank with confidence. The spins lie 8.4 Å or more apart and hardly couple, so they would be paramagnetic at all but the lowest temperatures."]}, "run_times": {"this_property": ["HSE06 single point with band energies (64 atoms, 8 k-points, bands at 4 k-points, spin-polarised): 51 s on 32 vCPUs (AMD EPYC).", "r²SCAN+U single point with independent-particle optics (64 atoms, 150 k-points, 416 bands, k·p interpolation between the k-points, spin-polarised): 3.7 min on 16 vCPUs (AMD EPYC).", "r²SCAN+U single point with independent-particle optics (64 atoms, 150 k-points, 1 k-point for the optics, 100 empty bands, spin-polarised): 2.4 min on 16 vCPUs (AMD EPYC).", "Together these used 2.1 vCPU-hours."]}}